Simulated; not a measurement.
{"series": "on β-Si₃N₄(0001) with 6.0 NH₂ and 6.0 NH per nm²: first a precursor of Si binds at N–H and loses Cl as HCl; and in this step the radical NH₂ replaces the grafted group's Cl, which leaves as a radical", "what_changes": "the rest of the precursor", "about": "These values are gathered from the members' own records, and the series may have further members that aren't given here. A pair of members is compared in the methods that have both. The methods disagree on it if two put it in opposite orders, each by more than any stated margin, and it's otherwise too close to tell if one is within that margin. Signs are counted likewise. A percentage is null where the mean size is within the margin. Agreement between methods doesn't show that they're right.", "quantities": [{"quantity": "the reaction energy, in eV", "methods_and_checks": [{"for": ["SiH₂Cl₂"], "about": "Plane-wave PAW DFT on slabs in VASP 6.6.1, with no zero-point terms. A learned potential proposed the structures, r²SCAN+rVV10 converged them, and any other method is a single point on those. This sort of step hasn't been checked against measurements. Where 17 of our saddles' energies from the gas were set against experiments, mostly for small molecules on silicon and metals, r²SCAN+rVV10 was off by 0.38 eV on average (70% of their mean size), and too low in 16. On the same structures the error was 0.30 eV (55%) in rev-vdW-DF2, 0.28 eV (51%) in RPBE. These checks, and any counts of repeated searches, are from calculations in our DFT code, another code. On our DFT code's structures for 81 cases, VASP's barriers and energies differed from that code's by a mean 0.016 eV in r²SCAN+rVV10 (1.4% of their mean size), by 0.009 eV or less in HSE06-D3(BJ) and RPBE (under 1%), and by 0.031 eV in rev-vdW-DF2 (3%). In the 38 quickest of 64 cases that were repeated whole, r²SCAN+rVV10's values differed by a median 0.013 eV (1%). But three of those searches ended with another path or site, and had values up to fourfold, or 1.5 eV, apart. RPBE has no dispersion term, so can put a state that dispersion binds, as it does a large adsorbed molecule, far too high. The methods' agreement is therefore also counted without it."}, {"for": ["Si₂Cl₆"], "about": "Plane-wave PAW DFT on slabs in VASP 6.6.1, with no zero-point terms. A learned potential proposed the structures, r²SCAN+rVV10 converged them, and any other method is a single point on those. This sort of step hasn't been checked against measurements. Where 17 of our saddles' energies from the gas were set against experiments, mostly for small molecules on silicon and metals, r²SCAN+rVV10 was off by 0.38 eV on average (70% of their mean size), and too low in 16. On the same structures the error was 0.30 eV (55%) in rev-vdW-DF2, 0.28 eV (51%) in RPBE. These checks, and any counts of repeated searches, are from calculations in our DFT code, another code. On our DFT code's structures for 81 cases, VASP's barriers and energies differed from that code's by a mean 0.016 eV in r²SCAN+rVV10 (1.4% of their mean size), by 0.009 eV or less in HSE06-D3(BJ) and RPBE (under 1%), and by 0.031 eV in rev-vdW-DF2 (3%). In the 38 quickest of 64 cases that were repeated whole, r²SCAN+rVV10's values differed by a median 0.013 eV (1%). But three of those searches ended with another path or site, and had values up to fourfold, or 1.5 eV, apart. RPBE has no dispersion term, so can put a state that dispersion binds, as it does a large adsorbed molecule, far too high. The methods' agreement is therefore also counted without it. A value “on a cluster” is a hybrid's on the slab, corrected to the named method on a cluster that is cut from it, and so isn't independent of that hybrid's."}], "members": [{"member": "SiH₂Cl₂", "r²SCAN+rVV10": 0.38, "HSE06-D3(BJ)": 0.33, "rev-vdW-DF2": 0.29, "RPBE": 0.39}, {"member": "Si₂Cl₆", "note": "Its own record lists a doubt.", "r²SCAN+rVV10": 0.09, "CCSD(T) on a cluster": -0.06, "HSE06-D3(BJ)": 0.05, "rev-vdW-DF2": 0.0, "RPBE": 0.09, "ωB97M-V on a cluster": -0.03}], "agreement": {"margin": 0.03, "all methods but RPBE and CCSD(T) on a cluster and ωB97M-V on a cluster": {"on_each_member's_sign": {"agree": 1, "disagree": 0, "too_close_to_tell": 1}, "on_each_pair's_order": {"agree": 1, "disagree": 0}}, "all methods": {"on_each_member's_sign": {"agree": 1, "disagree": 1}, "on_each_pair's_order": {"agree": 1, "disagree": 0}}, "HSE06-D3(BJ) against r²SCAN+rVV10": {"on_each_member's_sign": {"agree": 2, "disagree": 0}, "on_each_pair's_order": {"agree": 1, "disagree": 0}, "mean_difference": -0.045, "mean_absolute_difference_as_percent_of_the_mean_size": 19.1, "mean_absolute_difference_in_changes_between_members_as_percent_of_their_mean_size": 3.4}, "rev-vdW-DF2 against r²SCAN+rVV10": {"on_each_member's_sign": {"agree": 1, "disagree": 0, "too_close_to_tell": 1}, "on_each_pair's_order": {"agree": 1, "disagree": 0}, "mean_difference": -0.09, "mean_absolute_difference_as_percent_of_the_mean_size": 38.3, "mean_absolute_difference_in_changes_between_members_as_percent_of_their_mean_size": 0.0}, "RPBE against r²SCAN+rVV10": {"on_each_member's_sign": {"agree": 2, "disagree": 0}, "on_each_pair's_order": {"agree": 1, "disagree": 0}, "mean_difference": 0.005, "mean_absolute_difference_as_percent_of_the_mean_size": 2.1, "mean_absolute_difference_in_changes_between_members_as_percent_of_their_mean_size": 3.4}}}]}